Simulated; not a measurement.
{"formula": "V2Co2Pd", "space_group": "P4/mbm", "property": "altermagnetism and spin splitting", "method": {"name": "r²SCAN", "program": "The DFT code and BoltzTraP2 26.3.1", "known_error": "Its classing of a given order agreed with a second analysis for all 137 antiferromagnets in our tests, and r²SCAN overstated the largest splitting by 40% in the one metal that we set against photoemission (Yang et al., arXiv:2405.12575)."}, "notes": ["The remaining notes are on the crystal's structure and ground state.", "r²SCAN puts the magnetic metals Cr, Fe and Co too low in energy beside many of their compounds, so one that has been made can seem unstable, most of all where that element is among its competing phases.", "r²SCAN can give a metal moments that are too large, or that the real one lacks, and can choose the wrong order."], "caution": "Some of these results are doubtful; see the notes after them.", "structure": {"cell": {"a": 6.694, "c": 2.738}, "sites": [["V", "4g", 0.1675, 0.6675, 0], ["Co", "4h", 0.3686, 0.8686, 0.5], ["Pd", "2b", 0, 0, 0.5]], "relaxed_in": "r²SCAN", "starting_structure": "a calculated one from the Alexandria database"}, "values": {"is_altermagnet": true, "largest_spin_moment_within_a_sphere_μB": 0.7, "wave_type": "d", "mean_splitting_in_the_top_1_eV_of_filled_states_eV": 0.046, "mean_splitting_in_the_bottom_1_eV_of_empty_states_eV": 0.048, "largest_splitting_in_those_filled_states_eV": 0.481, "largest_spin_polarisation_of_a_current_percent": 22, "is_clearly_below_other_sorts_of_order": false, "best_other_order_less_best_altermagnet_meV_per_magnetic_atom": -0.7}, "ground_state": {"method": "r²SCAN", "program": "dft", "energy_above_hull_meV_per_atom": 91, "magnetic_order": "antiferromagnetic"}, "notes_on_the_results": {"notes": ["Those differ slightly, which adds to the error of any difference between the runs, and can by itself fail a check.", "In the calculated order, spins are parallel out to 2.74 Å, and opposed in 2/3 of the Co–Co pairs at 3.70 Å and in all at 4.61 Å. The real crystal's pattern can be another.", "It is an altermagnet, of d-wave type. No translation or inversion takes one spin's atoms to the other's, but a fourfold rotation does. So the two spins' bands are split, with a sign that changes across two surfaces through Γ. Of the orders that were searched, the best that isn't an altermagnet lies within 4 meV per Co of it, which is too close to rank. An order that alternates from cell to cell is no altermagnet. For each of the 5 distinct ways to double the cell, the one that is most like this order was also run, with no atom moved from this order's own relaxed structure. The lowest of those, which alternates across the (110) planes, lies within 4 meV per Co of it, which is too close to rank. The energy that is given for the best other order counts the lowest of the doubled cells too.", "The splittings leave out spin–orbit coupling, and are between each band and the same band of the other spin at its k-point. A mean splitting is over a mesh of 1,009 k-points that is skewed to keep off the planes where symmetry allows no splitting. The largest splitting found in the top 1 eV of the filled states is 0.48 eV, between −0.10 and +0.38 eV from the Fermi level, at a point near k = (0.21, 0.18, 0.39). Bands are paired in order of energy, which understates a splitting where they cross. By BoltzTraP2, at 300 K and with one relaxation time for both spins, a current is polarised by up to 22%, one way along [1 1 0] and the other way along [1 −1 0]. Here k is in the reciprocal axes of the conventional cell."]}, "run_times": {"this_property": ["r²SCAN single point with band energies (10 atoms, 704 k-points, bands at 504 k-points, spin-polarised): 33 s on 16 vCPUs (AMD EPYC).", "BoltzTraP2, band interpolation and Boltzmann transport for one spin (10 atoms, 10 bands, 272 irreducible k-points): 4 s on 16 vCPUs (AMD EPYC).", "r²SCAN single point (10 atoms, 320 k-points, spin-polarised): 40 s on 4 vCPUs (AMD EPYC).", "r²SCAN single point, 7 runs (20 atoms, 160 k-points, spin-polarised): 25 to 99 s each on 16 vCPUs (AMD EPYC), summing to 5.2 min.", "r²SCAN single point (20 atoms, 160 k-points, spin-polarised): 3.7 min on 16 vCPUs (AMD EPYC).", "Together these used 2.6 vCPU-hours."]}}